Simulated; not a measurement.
{"formula": "CaMn2Si4O12", "space_group": "P1", "property": "band gap", "method": {"name": "HSE06, without phonons or spin–orbit coupling", "program": "dft", "known_error": "In our tests on 44 magnetic insulators of 3d metals, HSE06 missed the measured gap, mostly an edge of absorption, by 0.7 eV on average, and was usually too wide."}, "notes": ["Whether the gap is direct is judged in the zone of the magnetic cell, which is twice as large as the crystal's primitive cell and folds its bands.", "Excitations within a partly filled d shell can absorb light far below this gap.", "The remaining notes are on the crystal's structure and ground state.", "r²SCAN+U can choose the wrong magnetic order, or give one to a crystal that really has none.", "With a U, an order of the d orbitals can distort a crystal far more than it really does."], "structure": {"cell": {"a": 6.763, "b": 7.333, "c": 9.179, "alpha": 102.04, "beta": 101.83, "gamma": 95.33}, "sites": [["Ca", "1a", 0, 0, 0], ["Ca", "1a", 0.002, 0.4996, 0.4997], ["Mn", "1a", 0.5767, 0.2062, 0.7963], ["Mn", "1a", 0.5775, 0.7065, 0.2982], ["Mn", "1a", 0.7794, 0.3522, 0.1401], ["Mn", "1a", 0.7804, 0.8522, 0.6395], ["Si", "1a", 0.0735, 0.737, 0.2396], ["Si", "1a", 0.0749, 0.2375, 0.7405], ["Si", "1a", 0.3101, 0.3167, 0.2074], ["Si", "1a", 0.3111, 0.8163, 0.7081], ["Si", "1a", 0.4882, 0.9674, 0.0495], ["Si", "1a", 0.4885, 0.4673, 0.5479], ["Si", "1a", 0.8925, 0.5745, 0.8908], ["Si", "1a", 0.8939, 0.075, 0.3923], ["O", "1a", 0.0184, 0.9544, 0.2806], ["O", "1a", 0.0201, 0.4551, 0.7808], ["O", "1a", 0.0443, 0.6987, 0.0522], ["O", "1a", 0.0473, 0.1983, 0.5532], ["O", "1a", 0.0793, 0.3118, 0.1182], ["O", "1a", 0.0804, 0.811, 0.619], ["O", "1a", 0.292, 0.7185, 0.3291], ["O", "1a", 0.2939, 0.2191, 0.8299], ["O", "1a", 0.3213, 0.3564, 0.3919], ["O", "1a", 0.3232, 0.8557, 0.8926], ["O", "1a", 0.3528, 0.0969, 0.1467], ["O", "1a", 0.355, 0.597, 0.6468], ["O", "1a", 0.4943, 0.9548, 0.6796], ["O", "1a", 0.4947, 0.4539, 0.1796], ["O", "1a", 0.5986, 0.8266, 0.137], ["O", "1a", 0.6016, 0.3273, 0.6342], ["O", "1a", 0.6584, 0.6105, 0.501], ["O", "1a", 0.6598, 0.1097, 0.0039], ["O", "1a", 0.7305, 0.4328, 0.9403], ["O", "1a", 0.7325, 0.9331, 0.4427], ["O", "1a", 0.8039, 0.2385, 0.3166], ["O", "1a", 0.8036, 0.7386, 0.8144], ["O", "1a", 0.8913, 0.5957, 0.2711], ["O", "1a", 0.8919, 0.097, 0.7719]], "relaxed_in": "r²SCAN+U (U = 1.7 eV on Mn)", "starting_structure": "a calculated one from the Alexandria database"}, "values": {"band_gap_eV": 2.56, "gap_type": "indirect", "least_direct_gap_eV": 2.62, "sizes_of_the_largest_moments_within_atomic_spheres_μB": {"Mn": 3.35}}, "ground_state": {"method": "r²SCAN+U", "program": "dft", "energy_above_hull_meV_per_atom": 51, "band_gap_eV": 1.0, "magnetic_order": "antiferromagnetic"}, "notes_on_the_results": {"notes": ["The remaining notes are on the crystal's structure and ground state.", "The crystal's relaxation began in space group C2 with 19 atoms in the primitive cell, and didn't keep that symmetry."]}, "run_times": {"this_property": ["HSE06 single point with band energies (76 atoms, 8 k-points, bands at 5 k-points, spin-polarised): 7.5 min on 32 vCPUs (Intel Xeon)."]}}